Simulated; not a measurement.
{"formula": "W3Al", "space_group": "Cmcm", "property": "Bader charges", "method": {"name": "r²SCAN, with Bader's analysis of the density", "program": "our DFT code", "known_error": "In our tests on over 100 crystals, our DFT code's and VASP's mean charges of an element differed by 0.01 e in the median, and by about 0.3 e at most, in perchlorates, where our DFT code's match a calculation with all the electrons."}, "notes": ["Sites are numbered by element in the order of the structure's list, and are given only where an element's atoms differ by 0.05 e or more.", "A Bader charge is not an oxidation state: in a salt it's usually smaller, and in an alloy it also counts how the atoms share the space.", "Our own script averages the atoms' charges, and gives any maximum of the density on a bond between two like atoms of a non-metal or metalloid to those atoms.", "Electrons between the atoms, as in an electride, count as an atom's unless the density has a maximum there.", "The values leave out spin–orbit coupling."], "caution": "The crystal's structure or ground state is in some doubt; see the notes after the results.", "values": {"mean_charges_e": {"W": -0.5, "Al": 1.51}, "charges_of_unlike_sites_e": {"W1": -0.42, "W2": -0.54}, "mean_basin_volumes_Å3": {"W": 18.3, "Al": 7.4}}, "structure": {"cell": {"a": 8.894, "b": 6.279, "c": 4.454}, "sites": [["W", "4c", 0, 0.1192, 0.25], ["W", "8g", 0.2445, 0.3692, 0.25], ["Al", "4c", 0, 0.6276, 0.25]], "relaxed_in": "r²SCAN", "starting_structure": "a calculated one from the Alexandria database"}, "ground_state": {"method": "r²SCAN", "program": "our DFT code", "energy_above_hull_meV_per_atom": 78, "magnetic_order": "none"}, "notes_on_the_results": {"notes": ["The remaining notes are on the crystal's structure and ground state.", "The crystal lies 78 meV per atom above another structure of this formula, one built by analogy with a form of Mo₃Al, in space group Pm-3n."]}, "run_times": {"this_property": ["Our DFT code, r²SCAN single point with Bader charges (8 atoms, 672 k-points): 92 s on 4 vCPUs (Intel Xeon)."]}}